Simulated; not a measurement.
{"formula": "Ca3HfZr2N6", "space_group": "C2/m", "property": "band gap", "method": {"name": "HSE06, without phonons or spin–orbit coupling, but for the values that name the coupling", "program": "dft", "known_error": "In our tests on 150 semiconductors to which it gave 1 to 4 eV, HSE06 missed the measured gap by 0.3 eV on average, and was up to about 1 eV too narrow in ionic ones."}, "notes": ["HSE06's band edges were sought on its k-mesh, at points where the ground state's bands lie at or near their edges, and where its own levels pointed to a narrower gap. So a place that symmetry doesn't fix is usually taken from those bands, and is only rough.", "The change that spin–orbit coupling makes to the gap is from HSE06 made self-consistent with it.", "Coordinates of k are in the reciprocal axes of the conventional cell."], "values": {"band_gap_eV": 1.41, "gap_type": "indirect", "valence_top_at": "Γ", "conduction_bottom_at": "zone-boundary point k = (1, 0, 0)", "least_direct_gap_eV": 1.73, "least_direct_gap_at": "near k = (0.39, 0, −0.01)", "band_gap_with_spin_orbit_eV": 1.38, "least_direct_gap_with_spin_orbit_eV": 1.73}, "structure": {"cell": {"a": 14.691, "b": 3.3, "c": 6.767, "beta": 105.31}, "sites": [["Ca", "2a", 0, 0, 0], ["Ca", "4i", 0.3335, 0, 0.6664], ["Hf", "2c", 0, 0, 0.5], ["Zr", "4i", 0.3337, 0, 0.1672], ["N", "4i", 0.1578, 0, 0.6016], ["N", "4i", 0.1744, 0, 0.0638], ["N", "4i", 0.4927, 0, 0.2718]], "relaxed_in": "r²SCAN", "starting_structure": "a calculated one from the Alexandria database"}, "ground_state": {"method": "r²SCAN", "program": "dft", "energy_above_hull_meV_per_atom": 1, "band_gap_eV": 0.83, "band_gap_with_spin_orbit_eV": 0.81, "magnetic_order": "none"}, "run_times": {"this_property": ["HSE06 single point with band energies, 2 runs (12 atoms): 13 s (30 k-points, bands at 1 k-point) and 28 s (96 k-points, bands at 2 k-points) on 16 vCPUs (AMD EPYC).", "HSE06+SOC single point with band energies (12 atoms, 30 k-points, bands at 1 k-point): 92 s on 16 vCPUs (AMD EPYC).", "Together these used 35 vCPU-minutes."]}}